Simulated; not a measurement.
{"formula": "NiRh4Pt4", "space_group": "I4/mmm", "property": "magnetic moments under pressure", "method": {"name": "r²SCAN, from cells of slightly less and more volume with the shape and atoms relaxed, at 0 K", "program": "dft", "known_error": "In our tests of r²SCAN on three strongly magnetic metals, the net moment's fall with pressure was within 12% of the measured one in two of them, but three times too small in YFe₂, and in 29 crystals whose d ln m/d ln V was 1 or more, another meta-GGA found no magnetic order in half, and typically differed by a factor of two in the rest."}, "notes": ["The values leave out spin–orbit coupling.", "The remaining notes are on the crystal's structure and ground state.", "r²SCAN can give a metal moments that are too large, or that the real one lacks, and can choose the wrong order."], "structure": {"cell": {"a": 8.191, "c": 3.818}, "sites": [["Ni", "2a", 0, 0, 0], ["Rh", "8i", 0.3375, 0, 0], ["Pt", "8h", 0.3357, 0.3357, 0]], "relaxed_in": "r²SCAN", "starting_structure": "a calculated one from the Alexandria database"}, "values": {"log_moment_slope_with_log_volume": 3.21, "hydrostatic_bulk_modulus_GPa": 251}, "ground_state": {"method": "r²SCAN", "program": "dft", "energy_above_hull_meV_per_atom": 23, "magnetic_order": "ferromagnetic"}, "notes_on_the_results": {"notes": ["With 2% less and more volume (steps of 0.02 in ln V), and the shape and atoms relaxed, in the same magnetic order, the pressure changes by +5.31 and −4.73 GPa, which is a bulk modulus of 251 GPa. Each 1% of volume changes a by 0.35% and c by 0.30%.", "The integral of the spin density's size, which is 0.61 μB per atom, changes by −6.13% when squeezed and by +6.70% when stretched, so d ln m/d ln V is 3.21. The net moment changes by −0.296 and +0.324 μB per formula unit."]}, "run_times": {"this_property": ["r²SCAN relaxation in a fixed cell, 5 runs (9 atoms, 648 k-points, spin-polarised): from 15 s (1 step) to 51 s (2 steps) on 16 vCPUs, summing to 2.4 min."]}}